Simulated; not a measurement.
{"formula": "La2HfN2Se2", "space_group": "I4/mmm", "property": "Seebeck coefficient against doping and temperature", "of": {"carriers": "holes"}, "method": {"name": "Boltzmann equation at a constant relaxation time, on HSE06's bands with spin–orbit coupling, as our own script fitted them to its levels and r²SCAN's", "program": "The DFT code and BoltzTraP2 26.3.1", "known_error": "In our only tests with gaps over 1 eV in r²SCAN, on three oxides and TiCoSb, whose gaps reach 2.2 eV, it fell short of all 14 measured coefficients, typically by a third."}, "notes": ["BoltzTraP2 interpolated the bands from 111 k-points that symmetry leaves distinct, and misses further points near the edges by about 2 meV.", "Each mass is that of one parabolic band with as many holes and the same conductivity or Seebeck coefficient.", "The values without an axis are for grains of all orientations side by side.", "While one sign of carrier conducts, the coefficient depends on how the relaxation time changes with energy, and not on its length. The second set of values has scattering in proportion to the density of states, which in doped crystals missed measurements by more, nearly always falling short, and sometimes had the wrong sign.", "Doping only moves the Fermi level in the static crystal's bands, which is crude at 10²¹ per cm³. Phonon drag and polarons are left out, and whether the crystal can be so doped or so heated isn't calculated.", "The remaining notes are on the crystal's structure and ground state.", "The gap in r²SCAN is typically 20 to 30% too narrow, by our tests.", "With spin–orbit coupling a gap in r²SCAN is usually too narrow, so it needn't be nearer the real one than the gap without."], "caution": "Some of these results are doubtful; see the notes after them.", "structure": {"cell": {"a": 4.275, "c": 15.422}, "sites": [["La", "4e", 0, 0, 0.3867], ["Hf", "2a", 0, 0, 0], ["N", "4c", 0, 0.5, 0], ["Se", "4e", 0, 0, 0.1772]], "relaxed_in": "r²SCAN", "starting_structure": "a calculated one from the Alexandria database"}, "values": {"net_doping_per_cm3": [1e+18, 1e+19, 1e+20, 1e+21], "seebeck_coefficient_microvolt_per_K": {"300 K": [391, 204, 83, 23], "600 K": [507, 314, 154, 49], "900 K": [581, 385, 206, 77]}, "seebeck_coefficient_with_scattering_by_density_of_states_microvolt_per_K": {"300 K": [327, 145, 25, -2], "600 K": [424, 231, 76, 4], "900 K": [490, 294, 122, 14]}, "seebeck_coefficient_by_axis_microvolt_per_K": {"a": {"300 K": [391, 204, 82, 23], "600 K": [507, 314, 154, 49], "900 K": [581, 385, 206, 76]}, "c": {"300 K": [391, 204, 88, 24], "600 K": [510, 317, 156, 52], "900 K": [583, 387, 207, 80]}}, "conductivity_over_relaxation_time_1e18_per_ohm_m_s": {"300 K": [0.068, 0.65, 5.2, 37], "600 K": [0.057, 0.56, 5.0, 36], "900 K": [0.051, 0.5, 4.7, 35]}, "conductivity_over_relaxation_time_by_axis_1e18_per_ohm_m_s": {"a": {"300 K": [0.091, 0.87, 7.0, 50], "600 K": [0.077, 0.75, 6.7, 48], "900 K": [0.068, 0.67, 6.3, 46]}, "c": {"300 K": [0.022, 0.21, 1.7, 12], "600 K": [0.019, 0.18, 1.7, 12], "900 K": [0.017, 0.16, 1.5, 11]}}, "undoped_seebeck_coefficient_microvolt_per_K": {"900 K": -186}, "undoped_seebeck_coefficient_with_scattering_by_density_of_states_microvolt_per_K": {"900 K": 8}, "undoped_seebeck_coefficient_by_axis_microvolt_per_K": {"a": {"900 K": -230}, "c": {"900 K": 491}}, "undoped_conductivity_over_relaxation_time_1e18_per_ohm_m_s": {"900 K": 0.00034}, "undoped_conductivity_over_relaxation_time_by_axis_1e18_per_ohm_m_s": {"a": {"900 K": 0.00048}, "c": {"900 K": 6.3e-05}}, "undoped_carriers_of_each_sign_per_cm3": {"900 K": 2800000000000000.0}, "fermi_level_below_the_valence_band_top_eV": {"300 K": [-0.05, 0.02, 0.14, 0.45], "600 K": [-0.17, -0.04, 0.11, 0.43], "900 K": [-0.31, -0.13, 0.07, 0.41]}, "conductivity_mass_in_electron_masses": {"300 K": [0.42, 0.43, 0.54, 0.76], "600 K": [0.49, 0.5, 0.56, 0.78], "900 K": [0.56, 0.56, 0.6, 0.82]}, "seebeck_mass_in_electron_masses": {"300 K": [0.45, 0.46, 0.62, 0.77], "600 K": [0.56, 0.57, 0.68, 0.82], "900 K": [0.66, 0.67, 0.73, 0.88]}, "highest_power_factor_over_relaxation_time_1e10_W_per_m_K2_s": {"300 K": 4.5, "600 K": 13, "900 K": 24}, "doping_at_that_power_factor_per_cm3": {"300 K": 2e+20, "600 K": 2e+20, "900 K": 3e+20}, "seebeck_coefficient_at_that_power_factor_microvolt_per_K": {"300 K": 62, "600 K": 109, "900 K": 133}, "with_a_coefficient_of_at_least_100_microvolt_per_K": {"highest_power_factor_over_relaxation_time_1e10_W_per_m_K2_s": {"300 K": 3.2}, "doping_at_that_power_factor_per_cm3": {"300 K": 6e+19}, "seebeck_coefficient_at_that_power_factor_microvolt_per_K": {"300 K": 100}}, "gap_of_these_bands_eV": 1.59}, "ground_state": {"method": "r²SCAN", "program": "dft", "energy_above_hull_meV_per_atom": 29, "magnetic_order": "none"}, "notes_on_the_results": {"notes": ["The bands are r²SCAN's, corrected by a fit to HSE06's own levels at 46 k-points. Near the edges the fit misses a point that is left out of it by about 5 meV, on average.", "The bands have a gap of 1.59 eV, against a gap of 1.04 eV in r²SCAN with spin–orbit coupling. HSE06 places f bands only roughly, so these results would be unreliable if the narrow f bands of La lay near a band edge, which this calculation doesn't tell.", "Within 0.3 eV of their top, the valence bands have maxima at Γ (one valley) and at Γ (one valley, 0.16 eV lower).", "The undoped values hang on the gap, and the coefficient above all on the assumption that electrons and holes have the same relaxation time. At 900 K the two sets disagree even in its sign, so the bands alone don't settle it. At 900 K they hold only for a perfect crystal, since a real one's defects can outnumber so few carriers. At 900 K the coefficient can be tens of μV/K off, since the sums count no state over 18 kT from the Fermi level. At 300 and 600 K the gap is too wide for the sums to give them.", "The highest power factor is sought among the dopings of 10¹⁷ to 10²¹ per cm³ that give the coefficient the carriers' own sign, and leave the Fermi level within 0.5 eV of the gap. At 300 K its coefficient is under 100 μV/K in size, so the carriers' own conduction of heat would leave a poor thermoelectric."]}, "run_times": {"this_property": ["r²SCAN+SOC single point with band energies, 3 runs (7 atoms, 64 k-points): from 6 s (bands at 40 k-points) to 9 s (bands at 47 k-points) on 16 vCPUs (AMD EPYC), summing to 22 s.", "r²SCAN+SOC single point with band energies, 3 runs (7 atoms, 64 k-points): from 14 s (bands at 4 k-points) to 28 s (bands at 8 k-points) on 4 vCPUs, summing to 56 s.", "Gaussian-process model of a hybrid's correction to the bands, 3 runs: 1 to 2 s each on 4 vCPUs (AMD EPYC), summing to 4 s.", "HSE06+SOC single point with band energies, 2 runs (7 atoms, 32 k-points, light settings): 33 s (bands at 17 k-points) and 44 s (bands at 21 k-points) on 16 vCPUs (AMD EPYC).", "BoltzTraP2, band interpolation and Boltzmann transport (7 atoms, 8 bands, 111 irreducible k-points): 4 s on 4 vCPUs (AMD EPYC).", "BoltzTraP2, band interpolation and search for valleys (7 atoms, 8 bands, 111 irreducible k-points): 3 s on 4 vCPUs (AMD EPYC).", "Together these used 31 vCPU-minutes."]}}